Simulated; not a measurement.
{"formula": "PbSe", "space_group": "Fm-3m", "property": "a dopant's or impurity's charge states, levels and formation energy", "of": {"defect": "interstitial C"}, "series": ["Guests between the atoms in PbSe (Fm-3m)", "C between the atoms in different crystals"], "results": {"r²SCAN+rVV10": {"method": {"name": "r²SCAN+rVV10 supercell at one k-point, searched from several starting structures in PBEsol, corrected for its size, and set against HSE06's band edges, with the energies of the states that are stable or nearly so from a larger supercell of 128 atoms at four k-points", "program": "VASP 6.6.1 for the supercells and the alignment of the band edges, and our DFT code for the host's permittivities, gap in HSE06 and competing phases, with our own scripts for the search, the relaxations and the size correction", "known_error": "As it's run here, against 10 measured levels of interstitials (all in Si or Ge), this method was 0.08 eV off on average, or 7% of the gap (18% at worst), where guessing mid-gap is 27% off. Any that it didn't find in the gap (2) count as at its edge. That passed our mark. For impurities of all sorts it missed our pass mark in Ge, since it lacked over a fifth of the levels and it often mistook the change from one guest to another: 29 levels were 24% of the gap off on average, and mostly too high. The tests of the method as it's run here weren't blind: the calculation, and our rules for which values count, were refined after results on those cases had been seen, though nothing was fitted to them. Formation energies were checked only for 8 interstitial 3d metals in Si, and were 0.43 eV (16%) from measured ones on average, and mostly too low.", "formation_energies": "They are VASP's, all lowered by 0.01 eV, which is our DFT code's difference from it on single points at a charge of 0, each with its own elements. That is because VASP's PAW files here are lighter."}, "values": {"host_band_gap_in_HSE06_eV": 0.72, "stable_charges": [4, 2, 1, 0, -1], "further_charges_may_be_stable": true, "transition_levels": [{"charges": "+4/+2", "above_valence_band_eV": 0.03, "below_conduction_band_eV": 0.69}, {"charges": "+2/+1", "above_valence_band_eV": 0.04, "below_conduction_band_eV": 0.68}, {"charges": "+1/0", "above_valence_band_eV": 0.08, "below_conduction_band_eV": 0.64}, {"charges": "0/-1", "above_valence_band_eV": 0.56, "below_conduction_band_eV": 0.16}], "formation_energy_with_fermi_level_at_valence_band_top_eV": {"+4": 4.59, "+3": 5.29, "+2": 4.65, "+1": 4.68, "0": 4.77, "-1": 5.33}, "formation_energy_with_fermi_level_in_mid_gap_eV": 4.77, "growth_for_these_energies": {"favours_the_defect": "most", "chemical_potentials_from_elements_at_0_K_eV": {"C": 0.0}, "in_equilibrium_with": ["elemental C"]}, "unpaired_electrons": {"+4": 0, "+2": 0, "+1": 1, "0": null, "-1": 1}}, "bader_charges": {"method": "Bader's partition of r²SCAN+rVV10's density in our DFT code, on VASP's structures and spins, in units of e. They are usually much smaller than formal charges.", "by_the_cell's_charge": {"+4": {"guest": -0.5, "nearest_neighbours": [{"element": "Se", "count": 4, "mean_charge": -0.39, "in_the_perfect_crystal": -0.96}]}, "+2": {"guest": -0.61, "nearest_neighbours": [{"element": "Pb", "count": 1, "mean_charge": 0.9, "in_the_perfect_crystal": 0.96}, {"element": "Se", "count": 3, "mean_charge": -0.42, "in_the_perfect_crystal": -0.96}]}, "+1": {"guest": -0.82, "nearest_neighbours": [{"element": "Se", "count": 1, "mean_charge": -0.1, "in_the_perfect_crystal": -0.96}]}, "0": {"guest": -0.89, "nearest_neighbours": [{"element": "Se", "count": 1, "mean_charge": -0.22, "in_the_perfect_crystal": -0.96}]}, "−1": {"guest": -1.01, "nearest_neighbours": [{"element": "Se", "count": 1, "mean_charge": -0.32, "in_the_perfect_crystal": -0.96}]}}}, "second_code": {"method": "Our DFT code repeated the stable states in r²SCAN+rVV10 as single points on VASP's structures and spins, with its own PAW files and its own energies of the elements. It then searched each for a lower electronic state, with the spin free and the atoms held. The structures, the band edges, any change in a larger supercell and any hydrogen-like estimate are taken from the first calculation, so those aren't checked.", "levels_above_valence_band": {"(+4/+2)": {"VASP_eV": 0.03, "dft_eV": 0.03, "difference_as_percent_of_the_gap": 0.7}, "(+2/+1)": {"VASP_eV": 0.04, "dft_eV": 0.04, "difference_as_percent_of_the_gap": 0.4}, "(+1/0)": {"VASP_eV": 0.08, "dft_eV": 0.08, "difference_as_percent_of_the_gap": -0.4}, "(0/−1)": {"VASP_eV": 0.56, "dft_eV": 0.55, "difference_as_percent_of_the_gap": -1.4}}, "formation_energy_from_the_elements_in_mid_gap": {"VASP_eV": 4.78, "dft_eV": 4.77, "difference_as_percent": -0.2}, "search_by_charge": {"+4": "It found no state more than 0.05 eV lower.", "+2": "It found no state more than 0.05 eV lower.", "+1": "It found no state more than 0.05 eV lower.", "0": "It found no state more than 0.05 eV lower.", "−1": "It found no state more than 0.05 eV lower."}}}, "HSE06": {"method": {"name": "HSE06 supercell at one k-point, with the atoms relaxed from where r²SCAN+rVV10 left them after a search in PBEsol, and corrected for its size, with r²SCAN+rVV10's changes of energy in a larger supercell of 128 atoms at four k-points", "program": "Our DFT code, after the semilocal runs in VASP 6.6.1, with our own scripts for the search, the relaxations and the size correction", "known_error": "As it's run here, against 9 measured levels of interstitials (all in Si or Ge), this method was 0.13 eV off on average, or 12% of the gap (28% at worst), where guessing mid-gap is 26% off. Any that it didn't find in the gap (2) count as at its edge. That missed our pass mark, since it lacked over a fifth of the levels. It gave no value for 1 more. For impurities of all sorts it missed our pass mark in Ge, since it lacked over a fifth of the levels and it often mistook the change from one guest to another: 30 levels were 24% of the gap off on average, and mostly too high. The tests of the method as it's run here weren't blind: the calculation, and our rules for which values count, were refined after results on those cases had been seen, though nothing was fitted to them."}, "values": {"host_band_gap_eV": 0.72, "stable_charges": [4, 2, 0, -2], "further_charges_may_be_stable": true, "transition_levels": [{"charges": "+4/+2", "above_valence_band_eV": 0.1, "below_conduction_band_eV": 0.62}, {"charges": "+2/0", "above_valence_band_eV": 0.21, "below_conduction_band_eV": 0.51}, {"charges": "0/-2", "above_valence_band_eV": 0.52, "below_conduction_band_eV": 0.2}]}}, "DD-RSH-CAM": {"method": {"name": "DD-RSH-CAM supercell at one k-point, with the atoms relaxed from where r²SCAN+rVV10 left them after a search in PBEsol, and corrected for its size, with r²SCAN+rVV10's changes of energy in a larger supercell of 128 atoms at four k-points", "program": "Our DFT code, after the semilocal runs in VASP 6.6.1, with our own scripts for the search, the relaxations and the size correction", "known_error": "As it's run here, against 9 measured levels of interstitials (all in Si or Ge), this method was 0.23 eV off on average, or 20% of the gap (54% at worst), and mostly too high, where guessing mid-gap is 26% off. Any that it didn't find in the gap (2) count as at its edge. That missed our pass mark, since it lacked over a fifth of the levels. It gave no value for 1 more. For impurities of all sorts it missed our pass mark in Ge, since it lacked over a fifth of the levels and it often mistook the change from one guest to another: 30 levels were 23% of the gap off on average, and mostly too high. The tests of the method as it's run here weren't blind: the calculation, and our rules for which values count, were refined after results on those cases had been seen, though nothing was fitted to them."}, "values": {"host_band_gap_eV": 0.54, "stable_charges": [2, 1, 0, -2], "further_charges_may_be_stable": true, "transition_levels": [{"charges": "+2/+1", "above_valence_band_eV": 0.03, "below_conduction_band_eV": 0.5, "doubt": "One of its states may have a widely spread carrier, so it is less sure"}, {"charges": "+1/0", "above_valence_band_eV": 0.09, "below_conduction_band_eV": 0.45, "doubt": "One of its states may have a widely spread carrier, so it is less sure"}, {"charges": "0/-2", "above_valence_band_eV": 0.42, "below_conduction_band_eV": 0.11}]}}}, "formation_energy_from_the_elements_in_mid_gap": {"about": "The guest comes from its element at 0 K, and any atom that it replaces returns to its own, so no compound limits their chemical potentials. The Fermi level is in the middle of HSE06's gap, and each method has its own lowest charge there. The elements have r²SCAN's structures and magnetic orders in each method, but for weak moments and moves worth under 0.05 eV, and any change that r²SCAN found in a larger supercell is added in each. Unless it's noted otherwise, the r²SCAN and rev-vdW-DF2 values are VASP's, shifted by our DFT code's difference from it on single points in r²SCAN. The HSE06 value comes from the same code and supercells as its levels, with no dispersion forces. The rev-vdW-DF2 value comes from single points in VASP on r²SCAN's structures and spins, at each charge within 0.5 eV of the lowest in r²SCAN. HSE06's and rev-vdW-DF2's formation energies haven't been checked against measurements.", "r²SCAN+rVV10": {"program": "VASP, shifted towards our DFT code", "charge": 0, "energy_eV": 4.77}, "HSE06": {"program": "our DFT code", "charge": 0, "energy_eV": 5.02, "by_charge_with_fermi_level_at_valence_band_top_eV": {"+4": 4.4, "+2": 4.61, "0": 5.02, "−2": 6.06}}, "rev-vdW-DF2": {"program": "VASP, shifted towards our DFT code", "charge": 0, "energy_eV": 4.68}, "agreement": {"on_the_sign": "they agree", "spread_eV": 0.34, "spread_as_percent_of_the_mean_size": 7}}, "explaining_quantities": {"about": "These are for the first supercell, and the charges that came out stable, except those whose energy is only an estimate. Each functional relaxes from the last one's structure, and stops once it's predicted to gain under 8 meV more (16 in r²SCAN, after its first step), so distances may be a few hundredths of an Å off its own minimum, or still the last one's. One k-point can split bonds that should be equal, by as much as 6% for a soft centre in a narrow gap, and so a splitting of that size doesn't show a real distortion. A guest's move off its site may be false too. Orbitals are Kohn–Sham ones at the supercell's one k-point, which misses the band edges, and count from that functional's own valence-band top with no correction for the cell's charge, so they aren't transition levels. The nearest atoms needn't all be bonded.", "host_band_edges_on_r²SCAN+rVV10's_structure_with_the_mean_potentials_aligned": {"r²SCAN+rVV10": {"valence_band_top_eV": 0.0, "conduction_band_bottom_eV": 0.57}, "HSE06": {"valence_band_top_eV": -0.12, "conduction_band_bottom_eV": 0.61}}, "host_static_permittivity_in_r²SCAN_principal_values": [215.4, 215.4, 215.4], "r²SCAN+rVV10": {"moments_and_shares": "within VASP's atomic spheres", "by_charge": {"+4": {"nearest_atoms_Å": {"Se": [2.02, 2.03, 2.04, 2.04]}, "largest_move_of_a_host_atom_Å": 0.65, "the_cell's_moment_μB": 0, "highest_filled_orbital": {"eV": -0.43, "percent_on_the_guest": 0}, "lowest_empty_orbital": {"eV": 0.72, "percent_on_the_guest": 6}}, "+2": {"nearest_atoms_Å": {"Se": [1.99, 2.01, 2.02], "Pb": [2.33]}, "largest_move_of_a_host_atom_Å": 1.26, "the_cell's_moment_μB": 0, "highest_filled_orbital": {"eV": -0.22, "percent_on_the_guest": 8}, "lowest_empty_orbital": {"eV": 0.88, "percent_on_the_guest": 4}}, "+1": {"no_atom_moved_in_this_functional": true, "nearest_atoms_Å": {"Se": [1.81], "Pb": [2.48, 2.53, 2.55]}, "largest_move_of_a_host_atom_Å": 0.79, "the_cell's_moment_μB": 1, "moment_on_the_guest_μB": 0.25, "highest_filled_orbital": {"eV": -0.08, "percent_on_the_guest": 18}, "lowest_empty_orbital": {"eV": 0.28, "percent_on_the_guest": 17}}, "0": {"is_settled": false, "no_atom_moved_in_this_functional": true, "nearest_atoms_Å": {"Se": [1.84], "Pb": [2.47, 2.47, 2.49]}, "largest_move_of_a_host_atom_Å": 0.78, "the_cell's_moment_μB": 2, "moment_on_the_guest_μB": 0.44, "highest_filled_orbital": {"eV": 0.09, "percent_on_the_guest": 15}, "lowest_empty_orbital": {"eV": 0.52, "percent_on_the_guest": 19}}, "-1": {"nearest_atoms_Å": {"Se": [1.88], "Pb": [2.37, 2.4, 2.41]}, "largest_move_of_a_host_atom_Å": 0.8, "the_cell's_moment_μB": 1, "moment_on_the_guest_μB": 0.2, "highest_filled_orbital": {"eV": 0.22, "percent_on_the_guest": 19}, "lowest_empty_orbital": {"eV": 0.55, "percent_on_the_guest": 17}}}}, "HSE06": {"moments_and_shares": "Hirshfeld's and Voronoi's, in our DFT code", "by_charge": {"+4": {"nearest_atoms_Å": {"Se": [2.0, 2.0, 2.01, 2.01]}, "largest_move_of_a_host_atom_Å": 0.68, "the_cell's_moment_μB": 0, "highest_filled_orbital": {"eV": -0.46, "percent_on_the_guest": 0}, "lowest_empty_orbital": {"eV": 0.99, "percent_on_the_guest": 2}}, "+2": {"nearest_atoms_Å": {"Se": [1.98, 1.99, 2.0], "Pb": [2.31]}, "largest_move_of_a_host_atom_Å": 1.26, "the_cell's_moment_μB": 0, "highest_filled_orbital": {"eV": -0.24, "percent_on_the_guest": 8}, "lowest_empty_orbital": {"eV": 1.09, "percent_on_the_guest": 1}}, "0": {"nearest_atoms_Å": {"Se": [1.83], "Pb": [2.47, 2.48, 2.48]}, "largest_move_of_a_host_atom_Å": 0.76, "the_cell's_moment_μB": 2, "moment_on_the_guest_μB": 0.65, "highest_filled_orbital": {"eV": 0.0, "percent_on_the_guest": 16}, "lowest_empty_orbital": {"eV": 0.76, "percent_on_the_guest": 21}}, "-2": {"nearest_atoms_Å": {"Se": [1.91], "Pb": [2.31, 2.32, 2.32]}, "largest_move_of_a_host_atom_Å": 0.82, "the_cell's_moment_μB": 0, "highest_filled_orbital": {"eV": 0.21, "percent_on_the_guest": 20}, "lowest_empty_orbital": {"eV": 1.13, "percent_on_the_guest": 1}}}}, "DD-RSH-CAM": {"moments_and_shares": "Hirshfeld's and Voronoi's, in our DFT code", "by_charge": {"+2": {"nearest_atoms_Å": {"Se": [1.98, 2.0, 2.0], "Pb": [2.32]}, "largest_move_of_a_host_atom_Å": 1.26, "the_cell's_moment_μB": 0, "highest_filled_orbital": {"eV": -0.33, "percent_on_the_guest": 7}, "lowest_empty_orbital": {"eV": 0.91, "percent_on_the_guest": 1}}, "+1": {"nearest_atoms_Å": {"Se": [1.8], "Pb": [2.48, 2.54, 2.56]}, "largest_move_of_a_host_atom_Å": 0.75, "the_cell's_moment_μB": 1, "moment_on_the_guest_μB": 0.38, "highest_filled_orbital": {"eV": -0.24, "percent_on_the_guest": 17}, "lowest_empty_orbital": {"eV": 0.42, "percent_on_the_guest": 18}}, "0": {"nearest_atoms_Å": {"Se": [1.83], "Pb": [2.47, 2.48, 2.48]}, "largest_move_of_a_host_atom_Å": 0.76, "the_cell's_moment_μB": 2, "moment_on_the_guest_μB": 0.64, "highest_filled_orbital": {"eV": -0.06, "percent_on_the_guest": 15}, "lowest_empty_orbital": {"eV": 0.62, "percent_on_the_guest": 20}}, "-2": {"nearest_atoms_Å": {"Se": [1.91], "Pb": [2.33, 2.34, 2.34]}, "largest_move_of_a_host_atom_Å": 0.81, "the_cell's_moment_μB": 0, "highest_filled_orbital": {"eV": 0.14, "percent_on_the_guest": 19}, "lowest_empty_orbital": {"eV": 0.96, "percent_on_the_guest": 2}}}}}, "structure": {"host": {"relaxed_in": "r²SCAN+rVV10", "relaxed_by": "our DFT code", "cell": {"a": 6.141}, "sites": [["Pb", "4a", 0, 0, 0], ["Se", "4b", 0.5, 0.5, 0.5]], "starting_structure": "a measured one from the Crystallography Open Database"}, "defect_in_r²SCAN+rVV10": {"supercell_vectors_Å": [[9.211, 0.0, -9.211], [0.0, 9.211, -9.211], [9.211, 9.211, 0.0]], "the_16_nearest_atoms_from_the_guest_by_charge_Å": {"+4": [["Se", 1.19, 1.14, -1.18], ["Se", -1.18, 1.14, 1.19], ["Se", 1.19, -1.15, 1.19], ["Se", -1.19, -1.15, -1.19], ["Pb", -1.78, -1.82, 1.77], ["Pb", 1.78, -1.82, -1.78], ["Pb", -1.8, 1.82, -1.8], ["Pb", 1.8, 1.82, 1.8], ["Pb", -1.55, 4.59, 1.51], ["Pb", 1.52, 4.59, -1.55], ["Pb", 1.54, -4.6, 1.54], ["Pb", -4.63, 1.53, 1.55], ["Pb", -1.57, -4.61, -1.58], ["Pb", -1.57, 1.53, 4.63], ["Pb", 4.63, 1.53, -1.58], ["Pb", 1.56, 1.54, -4.64]], "+2": [["Se", -0.56, -1.83, -0.56], ["Se", 1.89, 0.46, -0.5], ["Se", -0.51, 0.46, 1.9], ["Pb", -1.41, 1.22, -1.39], ["Pb", 2.47, -2.57, -0.6], ["Pb", -0.61, -2.57, 2.47], ["Pb", 2.57, 0.56, 2.57], ["Se", -0.62, 3.9, -0.62], ["Se", -0.49, 0.58, -4.07], ["Se", -4.09, 0.57, -0.48], ["Se", 2.45, -2.51, 2.46], ["Pb", 2.37, 3.65, -0.6], ["Pb", -0.6, 3.66, 2.36], ["Pb", -3.7, 0.55, 2.45], ["Pb", 2.45, 0.55, -3.71], ["Pb", -0.6, -2.44, -3.81]], "+1": [["Se", -0.96, 1.13, 1.05], ["Pb", -0.53, -2.37, 0.47], ["Pb", 2.43, 0.5, 0.5], ["Pb", -0.54, 0.48, -2.44], ["Se", -0.51, -2.53, -2.49], ["Se", 2.57, 0.59, -2.46], ["Se", 2.57, -2.5, 0.63], ["Pb", -3.9, 0.63, 0.52], ["Pb", -0.53, 0.63, 3.97], ["Pb", -0.59, 4.04, 0.51], ["Se", -3.52, -2.35, 0.61], ["Se", -3.57, 0.61, -2.42], ["Se", -0.5, -2.36, 3.63], ["Se", -0.52, 3.62, -2.37], ["Pb", 2.52, -2.52, -2.55], ["Se", 2.46, 3.67, 0.64]], "0, not settled": [["Se", -1.03, 1.07, 1.09], ["Pb", -0.57, -2.35, 0.5], ["Pb", 2.37, 0.48, 0.51], ["Pb", -0.54, 0.47, -2.38], ["Se", -0.53, -2.58, -2.44], ["Se", 2.56, 0.56, -2.46], ["Se", 2.54, -2.54, 0.66], ["Pb", -3.94, 0.59, 0.57], ["Pb", -0.63, 3.97, 0.55], ["Pb", -0.58, 0.58, 3.99], ["Se", -0.54, 3.61, -2.35], ["Se", -3.59, 0.58, -2.36], ["Pb", 2.47, -2.55, -2.51], ["Se", -3.6, -2.4, 0.67], ["Se", 2.45, 3.64, 0.66], ["Se", -0.55, -2.44, 3.73]], "-1": [["Se", -1.03, -1.1, 1.12], ["Pb", -0.55, 2.25, 0.5], ["Pb", -0.52, -0.48, -2.3], ["Pb", 2.3, -0.48, 0.51], ["Se", -0.48, 2.57, -2.46], ["Se", 2.63, -0.55, -2.47], ["Se", 2.59, 2.53, 0.65], ["Pb", -3.88, -0.65, 0.64], ["Pb", -0.6, -0.63, 3.95], ["Pb", -0.61, -3.96, 0.58], ["Se", -3.56, -0.58, -2.31], ["Se", -0.5, -3.63, -2.32], ["Pb", 2.51, 2.5, -2.51], ["Se", -3.58, 2.38, 0.69], ["Se", 2.47, -3.68, 0.67], ["Se", -0.54, 2.43, 3.73]]}}}, "notes": {"on all the methods": ["Charges from +4 to −2 were calculated, in a supercell of 54 atoms whose images lie 13.0 Å apart. There, at one mean-value k-point, away from Γ, VASP relaxed 202 defect structures with PBEsol, and then, with r²SCAN+rVV10, the best at each charge that the defect held. A relaxation stops, often at its first step in the second functional, once it is predicted to gain under 4 meV more in the first or 8 meV in the second (16 after its first step), and that gain is counted. One that runs out of steps may have up to 50 meV left. The size correction (after Kumagai and Oba) uses a static permittivity of over 200. Of the structures in PBEsol, 144 began from random places, at charges of +4, +2, +1, 0, −1 and −2, and 22 of these came to no usable end. An earlier best structure at each such charge was also relaxed further in PBEsol, towards a tolerance of 0.2 meV. Where PBEsol left other forms near the best there, the lowest few were relaxed in r²SCAN+rVV10 too. Last, ten in PBEsol began from the best structure of a nearby charge. That stage found no clearly lower state that is counted. Since the first supercell's size can decide between close structures, six more of them, at charges of +4, +2, +1 and −1, were relaxed in r²SCAN+rVV10 in a larger one too. For the charge +2 such a structure lies 0.14 eV (20% of HSE06's gap) below the earlier choice there, and 0.05 eV below it in the first supercell. It takes that one's place in both cells. A structure that was replaced didn't go on to the hybrids, in which it could be the lower.", "Only its likeliest places and some random ones were calculated, so a lower one may have been missed.", "A guest that takes a host atom's site, and leaves that atom between the others, can count as this defect too, but the search often misses such forms. The values aren't compared with those of the two as separate defects, which may cost less.", "Only the nearest neighbours are listed, so longer bonds may be left out.", "Every value leaves out spin–orbit coupling, which in r²SCAN+rVV10 narrows the host's gap by 0.54 eV (95%).", "The host was relaxed with its symmetry kept. On a coarser k-mesh that both codes took, VASP's gap with the supercell's PAW files differs from our DFT code's in HSE06 by +0.020 eV (+2.7%), and in DD-RSH-CAM by +0.061 eV (+11.4%). The conduction-band bottom is set by our DFT code's gap, so depths below it from VASP's cells would change by as much against VASP's own.", "DD-RSH-CAM's share of exact exchange comes from the electronic permittivity in r²SCAN, and wasn't made self-consistent. Fitted to the screening in the random-phase approximation on r²SCAN's bands, its inverse range is 1.19 Å⁻¹.", "Spin–orbit coupling closes the host's gap in r²SCAN, or nearly does, and may invert its bands, so that gap's change may understate how far the edges move.", "The search can still miss a lower structure. In 91 settled defects of a random sample, twelve further random starting structures at each charge that they held lowered the least energy at some Fermi level by over 0.1 eV in 11, in r²SCAN's first supercell. The median of those falls was 0.4 eV (17% of the gap), and the largest 1.9 eV. Counting unstable charges too, 27 of 424 states fell by over 0.1 eV. This record's search had one more round than was tested there, and how often that still misses a structure wasn't measured.", "To scale any error here, 0.1 eV is 14% of this crystal's gap in HSE06. The tests and other runs of ours that the methods' notes cite mostly used earlier builds of the programs."], "on r²SCAN+rVV10": ["Aligned by the mean electrostatic potential, HSE06's valence-band top lies 0.12 eV below r²SCAN+rVV10's, and its conduction-band bottom 0.03 eV above r²SCAN+rVV10's, whose gap is 0.57 eV with the supercell's settings. Unless it is said below, a deep level stays put while those edges move, so its depth changes by that edge's shift.", "With r²SCAN+rVV10, VASP also relaxed the states that are stable or nearly so in a larger supercell, of 128 atoms whose images lie 17.4 Å apart, and corrected them likewise. That changed their energies by +0.19 eV at +4, +0.15 eV at +3, +0.28 eV at +2, +0.24 eV at +1, +0.15 eV at 0 and +0.22 eV at −1. In that cell they and the perfect crystal were last relaxed with four k-points in place of one, which by itself changed their energies by up to 0.04 eV, except that a state with a trapped or a widely spread carrier kept one, and takes that change from a state without it. The results include those changes, while the structures and the relaxation that follows a capture are the first cell's. Any other charge takes the change of the nearest one that was repeated, or of that one's earlier structure where the larger cell chose another. Counting from the valence-band top, and with the structures that the larger cell chose, the first cell alone gave (+2/+1) at 0.07 eV; (+1/0) at 0.18 eV; (0/−1) at 0.49 eV. A still larger cell might move the formation energy by up to as much again, either way.", "The level (+4/+2) takes more than one electron at once (negative U), and there the charge +3 lies 0.67 eV higher. At a charge of +1 the hole has a wide orbital made of the band's own states, so that hole's energy is counted from the valence-band top, and moves with it from r²SCAN to HSE06.", "At a charge of +2, it has 3 Se at 1.99 to 2.02 Å and 1 Pb at 2.33 Å, and one Pb atom has moved 1.3 Å away from it. At a charge of +1, with one unpaired electron and 41% of the atoms' spin on one C, it has 1 Se at 1.81 Å, and one Se atom has moved 0.8 Å away from it. At a charge of +4, it has 4 Se at 2.03 Å. At a charge of 0, with two unpaired electrons and 36% of the atoms' spin on one C, it has 1 Se at 1.84 Å, and one Se atom has moved 0.8 Å away from it. At a charge of −1, with one unpaired electron and 33% of the atoms' spin on one C, it has 1 Se at 1.88 Å, and one Se atom has moved 0.8 Å away from it.", "At a charge of −1 the defect can capture a hole from the valence-band top, which frees 0.56 eV. The atoms then move, by 3.6 amu^½ Å in mass-weighted distance, and give 0.21 eV to phonons, so the emission peaks at 0.35 eV. Of that relaxation, 0.08 eV is the correction for the cell's size, mostly for the ions' polarisation beyond it. The motion and its forces are only those within the cell. By the forces that set off that motion, the phonons' mean energy is 29 meV, and so the Huang–Rhys factor is 7.4. That makes the band 0.19 eV wide at half its height in the cold, and 0.26 eV at 300 K. The two states' parabolas cross 0.14 eV up, which is the classical barrier to capture without light. Any error in HSE06's gap passes into these energies. Stiff modes rule the phonons' mean energy, so the Huang–Rhys factor is a lower bound. In our tests of an earlier version of this method in GaN, emission peaks were 0.15 to 0.9 eV too low, or 4 to 26% of its gap.", "The spin isn't settled, since in the first supercell, with no unpaired electrons the charge of 0 lies only about 0.12 eV higher than with two. That near the valence-band top, and at so high a charge, (+4/+2) and (+2/+1) may not lie in the gap at all, given the error of the correction for the cell's size.", "These further numbers aren't settled. A state at a charge of −2 isn't counted, since a carrier is too loosely held for this method to be trusted on its energy. If it is counted, then by r²SCAN+rVV10's own states, at +4, +3, +2, +1, 0, −1 and −2, (−1/−2) lies 0.08 eV below the conduction-band bottom. A carrier in a wide orbital is counted from its band edge there, and moves with it from r²SCAN to HSE06. The energy of so spread an electron depends on the cell. At its one k-point, the perfect crystal's lowest empty level lies 0.33 eV above the conduction-band bottom.", "The level (+4/+2) lies inside r²SCAN's own valence band, and would leave the gap if it moved with that edge to HSE06's. The charge +1 is stable by only 0.03 eV, which is within this method's error, so it may not be stable at all.", "The chemical potentials rest on energies at 0 K in r²SCAN+rVV10, by our DFT code, of the elements, the host and any competing phases, each relaxed within its symmetry and searched for lower magnetic states in small cells. Those phases were picked from lists of known and predicted crystals by earlier calculations and learned potentials' estimates, so one may have been missed. Unmeasured cells that seem to be only the host with a little of the guest weren't counted."], "on HSE06": ["Our DFT code then relaxed the perfect cell and eight of the defect's structures in HSE06, on the same lattice but without dispersion forces. The perfect cell's atoms hardly moved. The valence-band top is the perfect cell's highest level, moved by HSE06's step from its k-point to the true top, and the gap of 0.7 eV is HSE06's by our DFT code.", "At each structure's end our DFT code searched for a lower electronic state, with the net spin free. The atoms were held in that search, so it can miss a state that is lower only once they have moved. For the states that count it found none more than 0.03 eV lower.", "With r²SCAN+rVV10, VASP also relaxed the states that are stable or nearly so in a larger supercell, of 128 atoms whose images lie 17.4 Å apart, and corrected them likewise. That changed their energies by +0.19 eV at +4, +0.15 eV at +3, +0.28 eV at +2, +0.24 eV at +1, +0.15 eV at 0 and +0.22 eV at −1. In that cell they and the perfect crystal were last relaxed with four k-points in place of one, which by itself changed their energies by up to 0.04 eV, except that a state with a trapped or a widely spread carrier kept one, and takes that change from a state without it. HSE06 wasn't run in that cell, and its energies at those charges are given the same changes. Any other charge takes the change of the nearest one that was repeated, or of that one's earlier structure where the larger cell chose another.", "As the Fermi level rises through the gap, the defect's charge goes from +4 to +2, then 0, then −2. (+4/+2) lies 0.10 eV above the valence-band top and 0.62 eV below the conduction-band bottom. It takes more than one electron at once, and there the charge +3 lies at most 0.10 eV higher (which is what a free hole adds to the charge of +2), so the size of any negative U isn't known. (+2/0) lies 0.21 eV above the valence-band top and 0.51 eV below the conduction-band bottom. It takes more than one electron at once, but there the charge +1 lies 0.06 eV higher, so near that a negative U isn't shown. (0/−2) lies 0.52 eV above the valence-band top and 0.20 eV below the conduction-band bottom. It takes more than one electron at once, but there the charge −1 lies 0.01 eV higher, so near that a negative U isn't shown.", "Counting from the valence-band top, the study from r²SCAN+rVV10's energies, in the same gap, has (+4/+2) at 0.03 eV; (+2/+1) at 0.03 eV; (+1/0) at 0.08 eV; (0/−1) at 0.56 eV.", "At a charge of +2, it has 3 Se at 1.99 Å and 1 Pb at 2.31 Å, and one Pb atom has moved 1.3 Å away from it. At a charge of +4, it has 4 Se at 2.01 Å. At a charge of 0, with two unpaired electrons and 47% of the atoms' spin on one C and one Se, it has 1 Se at 1.83 Å, and one Se atom has moved 0.8 Å away from it. At a charge of −2, it has 1 Se at 1.91 Å and 3 Pb at 2.32 Å, and one Se atom has moved 0.8 Å away from it.", "The defect's own relaxation in HSE06 gained 0.03 eV at +4, 0.05 eV at +3, 0.04 eV at +2, 0.02 eV at +1, 0.01 eV at 0, 0.01 eV at −1 and 0.01 eV at −2.", "The following capture's numbers are only for information, and aren't settled, since one of its two states isn't counted as stable. At a charge of +2 the defect can capture an electron from the conduction-band bottom, which frees 0.46 eV. Its luminescence isn't settled, since with the atoms held the charge of +1 didn't stay on the defect, so these numbers are only for information. The atoms then rearrange, by 24.6 amu^½ Å in mass-weighted distance, and give 0.74 eV to phonons, which is more than that, so it gives off no light. Of that relaxation, 0.11 eV is the correction for the cell's size, mostly for the ions' polarisation beyond it. The motion and its forces are only those within the cell. An atom moves by 1.5 Å or more, even to the nearest copy of the final structure. By the forces that set off that motion, the phonons' mean energy is 2 meV, and so the Huang–Rhys factor is 328. The two states' parabolas cross 0.03 eV up, which is the classical barrier to capture without light. Any error in HSE06's gap passes into these energies. This capture is at the level (+2/+1), 0.26 eV above the valence-band top and 0.46 eV below the conduction-band bottom. That isn't among the levels above, since the state at a charge of +1 misses being stable by 0.06 eV where it comes nearest. In that state, with one unpaired electron and 54% of the atoms' spin on one C and one Se, it has 1 Se at 1.80 Å, and one Se atom has moved 0.8 Å away from it.", "That near the valence-band top, and at so high a charge, (+4/+2) and (+2/0) may not lie in the gap at all, given the error of the correction for the cell's size. That near the conduction-band bottom, and at so high a charge, (0/−2) may not lie in the gap at all, given the error of the correction for the cell's size."], "on DD-RSH-CAM": ["Our DFT code then relaxed the perfect cell and eight of the defect's structures in DD-RSH-CAM, on the same lattice but without dispersion forces. The perfect cell's atoms hardly moved. The valence-band top is the perfect cell's highest level, moved by DD-RSH-CAM's step from its k-point to the true top, and the gap of 0.5 eV is DD-RSH-CAM's by our DFT code. DD-RSH-CAM's share of exact exchange falls from 100% at short range to 6% at long range, which is the inverse of the crystal's electronic permittivity, and is half way between at 0.4 Å.", "At each structure's end our DFT code searched for a lower electronic state, with the net spin free. The atoms were held in that search, so it can miss a state that is lower only once they have moved. For the states that count it found none more than 0.03 eV lower.", "With r²SCAN+rVV10, VASP also relaxed the states that are stable or nearly so in a larger supercell, of 128 atoms whose images lie 17.4 Å apart, and corrected them likewise. That changed their energies by +0.19 eV at +4, +0.15 eV at +3, +0.28 eV at +2, +0.24 eV at +1, +0.15 eV at 0 and +0.22 eV at −1. In that cell they and the perfect crystal were last relaxed with four k-points in place of one, which by itself changed their energies by up to 0.04 eV, except that a state with a trapped or a widely spread carrier kept one, and takes that change from a state without it. DD-RSH-CAM wasn't run in that cell, and its energies at those charges are given the same changes. Any other charge takes the change of the nearest one that was repeated, or of that one's earlier structure where the larger cell chose another.", "As the Fermi level rises through the gap, the defect's charge goes from +2 to +1, then 0, then −2. (+2/+1) lies 0.03 eV above the valence-band top and 0.50 eV below the conduction-band bottom. (+1/0) lies 0.09 eV above the valence-band top and 0.45 eV below the conduction-band bottom. (0/−2) lies 0.42 eV above the valence-band top and 0.11 eV below the conduction-band bottom. It takes more than one electron at once, but there the charge −1 lies 0.02 eV higher, so near that a negative U isn't shown.", "Counting from the valence-band top, the study from r²SCAN+rVV10's energies, in HSE06's gap of 0.7 eV, has (+4/+2) at 0.03 eV; (+2/+1) at 0.03 eV; (+1/0) at 0.08 eV; (0/−1) at 0.56 eV. That puts (+4/+2) 0.69 eV, (+2/+1) 0.69 eV, (+1/0) 0.64 eV and (0/−1) 0.16 eV below HSE06's conduction-band bottom.", "At a charge of +2, it has 3 Se at 1.99 Å and 1 Pb at 2.32 Å, and one Pb atom has moved 1.3 Å away from it. At a charge of +1, with one unpaired electron and 53% of the atoms' spin on one C and one Se, it has 1 Se at 1.80 Å, and one Se atom has moved 0.8 Å away from it. At a charge of 0, with two unpaired electrons and 45% of the atoms' spin on one C and one Se, it has 1 Se at 1.83 Å, and one Se atom has moved 0.8 Å away from it. At a charge of −2, it has 1 Se at 1.91 Å, and one Se atom has moved 0.8 Å away from it.", "At a charge of +4 it can rearrange, but the best such structure that was found misses being stable by 0.06 eV where it comes nearest: it has 4 Se at 2.01 Å.", "The defect's own relaxation in DD-RSH-CAM gained 0.02 eV at +4, 0.02 eV at +3, 0.02 eV at +2, 0.01 eV at +1, 0.01 eV at 0, 0.01 eV at −1 and 0.01 eV at −2.", "That near the valence-band top, and at so high a charge, (+2/+1) may not lie in the gap at all, given the error of the correction for the cell's size. That near the conduction-band bottom, and at so high a charge, (0/−2) may not lie in the gap at all, given the error of the correction for the cell's size.", "The charge +1 is stable by only 0.03 eV, which is within this method's error, so it may not be stable at all."]}, "run_times": ["HSE06 single point, with a search for lower states, in our DFT code, 2 runs (54 to 55 atoms): 526 to 1,128 s each on 8 vCPUs (AMD EPYC, Intel Xeon).", "HSE06 relaxation, with a search for lower states, in our DFT code, 9 runs (54 to 55 atoms): 177 to 2,799 s each on 8 vCPUs (AMD EPYC, Intel Xeon).", "HSE06 band edges of the host in our DFT code (2 atoms): 6 s on 16 vCPUs (AMD EPYC).", "DD-RSH-CAM single point, with a search for lower states, in our DFT code (54 atoms): 968 s on 8 vCPUs (Intel Xeon).", "DD-RSH-CAM relaxation, with a search for lower states, in our DFT code, 9 runs (54 to 55 atoms): 617 to 3,216 s each on 8 vCPUs (Intel Xeon).", "DD-RSH-CAM band edges of the host in our DFT code (2 atoms): 7 s on 16 vCPUs (AMD EPYC).", "HSE06 single point of a reference in our DFT code (4 atoms): 16 s on 8 vCPUs (AMD EPYC).", "r²SCAN+rVV10 single point, with a search for lower states, in our DFT code, 6 runs (54 to 55 atoms): 60 to 229 s each on 8 vCPUs (AMD EPYC, Intel Xeon).", "r²SCAN+rVV10 single point of a reference in our DFT code (4 atoms): 10 s on 8 vCPUs (Intel Xeon)."]}